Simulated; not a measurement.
{"formula": "Tl2CrBr4", "space_group": "I4/mmm", "property": "relaxed structure and formation energy", "method": {"name": "r²SCAN+U+rVV10 (U = 1 eV on Cr)", "program": "our DFT code", "known_error": "On oxides and halides with a U in our tests, it missed measured formation enthalpies by 0.03 eV per atom and volumes by 2% on average. Its competing phases and elements may have used any of our builds. Put on one zero, their energies agreed within 0.13 meV per atom in nine of ten, but about one magnetic run in fifty ended in another state."}, "notes": ["A learned potential took the relaxation's first steps, and DFT finished it. No distortion of lower symmetry was looked for, except any that an order of spins or orbitals brings, so the crystal may be unstable against one.", "The values with spin–orbit coupling rest on a further run, with no atom moved and the spins started along c. All the others leave it out. In our tests on six compounds, our DFT code and VASP differed by 0.01 eV per atom on average in the coupling's effect on the formation energy.", "The hull is built from a list of measured and predicted phases of these elements, in the same method. Most of those were relaxed by a learned potential and then loosely by DFT, which in a few left the potential's cell as it was.", "The energies of the metals with a U, and of O₂, F₂ and Cl₂, each have a shift that is fitted to measured formation enthalpies.", "The states at the Fermi level are averaged over about 0.1 eV.", "A label such as Br1 counts that element's sites, in the structure's order.", "The formation energy is relative to hcp Tl, Cr's fitted energy and solid Br₂.", "Our list of phases has no other structure of this formula, so none was compared.", "r²SCAN+U+rVV10 can choose the wrong magnetic order, or give one to a crystal that really has none."], "caution": "Some of these results are doubtful; see the notes after them.", "structure": {"cell": {"a": 5.227, "c": 16.082}, "sites": [["Tl", "4e", 0, 0, 0.3621], ["Cr", "2a", 0, 0, 0], ["Br", "4c", 0, 0.5, 0], ["Br", "4e", 0, 0, 0.1608]], "relaxed_in": "r²SCAN+U+rVV10 (U = 1 eV on Cr)", "before_relaxation": {"source": "a calculated one from the Alexandria database", "space_group": "I4/mmm", "cell": {"a": 5.298, "c": 16.388}, "sites": [["Tl", "4e", 0, 0, 0.3613], ["Cr", "2a", 0, 0, 0], ["Br", "4c", 0, 0.5, 0], ["Br", "4e", 0, 0, 0.1581]]}}, "values": {"formation_energy_eV_per_atom": -0.929, "energy_above_hull_meV_per_atom": 36, "band_gap_eV": 0.0, "states_at_fermi_level_per_eV_per_atom": 0.11, "unenhanced_sommerfeld_coefficient_mJ_per_K2_per_mol_of_atoms": 0.25, "density_g_per_cm3": 5.9, "volume_Å3_per_atom": 31.38, "magnetic_order": "ferromagnetic", "kind_of_order_is_decided_in_this_method": false, "net_moment_μB_per_formula_unit": 4.0, "formation_energy_with_spin_orbit_eV_per_atom": -0.874, "band_gap_with_spin_orbit_eV": 0.0, "states_at_fermi_level_with_spin_orbit_per_eV_per_atom": 0.11, "dimensions_of_bonding": 3, "is_polar": false, "nearest_neighbours_Å": {"Cr–Br": 2.59, "Tl–Br": 3.24}, "neighbours": {"Tl": "9 Br (1 at 3.24, 4 at 3.43 and 4 at 3.71 Å)", "Cr": "6 Br (2 at 2.59 and 4 at 2.61 Å) [CrBr₆ octahedron]", "Br1": "2 Cr at 2.61 Å (180° apart) and 4 Tl at 3.43 Å", "Br2": "1 Cr at 2.59 Å and 5 Tl (1 at 3.24 and 4 at 3.71 Å)"}, "lowest_mixture_of_other_formulas": [{"formula": "Tl4CrBr6", "space_group": "Cccm", "share_of_atoms": 0.786, "formation_energy_eV_per_atom": -0.965, "structure_is_by_analogy": true}, {"formula": "CrBr2", "space_group": "C2/m", "share_of_atoms": 0.214, "formation_energy_eV_per_atom": -0.964, "structure_is_from": "the Materials Project"}], "energy_above_that_mixture_meV_per_atom": 36}, "notes_on_the_results": {"notes": ["Through its 9 Br, Tl shares faces with 5 Tl and 4 Cr, edges with 4 Tl, and corners with 8 Tl and 1 Cr. Through its 6 Br, Cr shares faces with 8 Tl, and corners with 2 Tl and 4 Cr (Cr–Br–Cr 180°).", "The magnetic order is undecided, since the lowest states are too close to rank with confidence.", "The Cr ions lie on a symmetry axis and, by a rough count from the net moment, may have their d level partly filled, and no run started from a Jahn–Teller distortion that alternates from ion to ion. So r²SCAN+U+rVV10 could have missed a gap that needs such a distortion, or an order of the orbitals or charges.", "Occupations of the d shells' natural orbitals, out of 1 for each spin, with U = 1 eV on Cr: Cr, majority 0.99 × 3, 0.81, 0.54 and minority 0.14, 0.11, 0.04 × 3.", "The electrons with a U may settle in several states, and this is the lowest that a search found in this cell.", "Its electrons could fill whole bands, but these overlap the next by at least 1.24 eV.", "The crystal comes out as a metal with its U, which suits insulators: a U favours moments, and an order of charges or orbitals that would open a gap can be missed."]}, "run_times": {"relaxation_and_ground_state": ["The learned potential PET-OMat, first guess at the structure, which DFT may not use (7 atoms): 9 s on 4 vCPUs (AMD EPYC).", "Our DFT code, r²SCAN+U+rVV10 single point, 8 runs (spin-polarised): from 5 s (7 atoms, 32 k-points, light settings) to 21 s (14 atoms, 50 k-points, light settings) on 4 vCPUs, summing to 84 s.", "Our DFT code, r²SCAN+U+rVV10 single point, 3 runs (64 k-points, spin-polarised, light settings): from 12 s (14 atoms) to 43 s (28 atoms) on 16 vCPUs (Intel Xeon), summing to 67 s.", "Our DFT code, r²SCAN+U+rVV10 search for the lowest filling of the orbitals, 2 runs (7 atoms, 16 k-points, spin-polarised, light settings): 8 to 17 s each on 4 vCPUs.", "Our DFT code, r²SCAN+U+rVV10 relaxation, 3 runs (spin-polarised): from 22 s (7 atoms, 392 k-points, 6 steps) to 28 s (14 atoms, 196 k-points, 4 steps) on 16 vCPUs (Intel Xeon), summing to 75 s.", "Our DFT code, r²SCAN+U+rVV10 single point with band energies, 2 runs (7 atoms, 392 k-points, spin-polarised): 7 s (bands at 111 k-points) and 7 s (bands at 6 k-points) on 16 vCPUs.", "Our DFT code, r²SCAN+U+rVV10 single point with density of states (7 atoms, 147 k-points, 1,176-point k-mesh for the density of states, spin-polarised): 7 s on 16 vCPUs (Intel Xeon).", "Our DFT code, r²SCAN+U+rVV10+SOC single point with density of states (7 atoms, 147 k-points, 1,176-point k-mesh for the density of states): 30 s on 16 vCPUs (Intel Xeon).", "Together these used 59 vCPU-minutes."]}}